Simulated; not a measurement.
{"formula": "BaSiO3", "space_group": "C2/c", "property": "band gap", "method": {"name": "HSE06, without phonons or spin–orbit coupling, but for the values that name the coupling", "program": "dft"}, "notes": ["HSE06's band edges were sought on its k-mesh, at points where the ground state's bands lie at or near their edges, and where its own levels pointed to a narrower gap. So a place that symmetry doesn't fix is usually taken from those bands, and is only rough.", "Coordinates of k are in the reciprocal axes of the conventional cell."], "values": {"band_gap_eV": 6.28, "gap_type": "indirect, but nearly direct", "valence_top_at": "near k = (0, 0.4, 0)", "conduction_bottom_at": "Γ", "least_direct_gap_eV": 6.3, "least_direct_gap_at": "Γ", "band_gap_with_spin_orbit_eV": 6.28}, "structure": {"cell": {"a": 12.977, "b": 7.513, "c": 11.343, "beta": 111.82}, "sites": [["Ba", "4c", 0.25, 0.25, 0], ["Ba", "8f", 0.0879, 0.2376, 0.4991], ["Si", "4e", 0, 0.8208, 0.25], ["Si", "8f", 0.1188, 0.463, 0.2466], ["O", "4e", 0, 0.3796, 0.25], ["O", "8f", 0.0448, 0.0763, 0.8826], ["O", "8f", 0.101, 0.316, 0.748], ["O", "8f", 0.125, 0.4121, 0.1128], ["O", "8f", 0.2145, 0.4122, 0.379]], "relaxed_in": "r²SCAN", "starting_structure": "a calculated one from the Alexandria database"}, "ground_state": {"method": "r²SCAN", "program": "dft", "energy_above_hull_meV_per_atom": 0, "band_gap_eV": 5.2, "magnetic_order": "none"}, "notes_on_the_results": {"notes": ["Spin–orbit coupling doesn't change the gap in r²SCAN on this structure, and so is taken not to change HSE06's."], "on_the_method": {"known_error": "In our tests on 19 crystals other than halides to which it gave over 6 eV, HSE06 missed the measured gap, mostly an edge of absorption, by 0.65 eV on average, and was usually too narrow."}}, "run_times": {"this_property": ["HSE06 single point with band energies (30 atoms, 15 k-points, bands at 5 k-points): 32 s on 16 vCPUs (AMD EPYC).", "r²SCAN+SOC single point with band energies (30 atoms, 18 k-points, with a search for the band edges over many further k-points): 32 s on 16 vCPUs (AMD EPYC).", "Together these used 17 vCPU-minutes.", "Of these, the runs added for a study of the band edges with spin–orbit coupling (methods run: r²SCAN+SOC) used 8.5 vCPU-minutes.", "A calculation may also rest on runs that weren't added for it."]}}